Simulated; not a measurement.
{"formula": "MgRhSi3", "space_group": "Imm2", "property": "plasma frequency and Fermi velocity", "method": {"name": "r²SCAN", "program": "The DFT code and BoltzTraP2 26.3.1", "known_error": "In our tests on 28 metals, its plasma frequencies missed the measured ones by 13% in the median and were mostly too high, most of all in the magnets Fe and FeSn, at 1.7 and 2.6 times the measured."}, "notes": ["BoltzTraP2 interpolated the bands from 1129 irreducible k-points. The sums over the Fermi surface are at 300 K, without spin–orbit coupling. The plasma frequency is Drude's, unscreened. All electrons are taken to have one mean free path λ, which isn't calculated. Correlations that make electrons heavier are left out."], "structure": {"cell": {"a": 3.596, "b": 4.042, "c": 10.801}, "sites": [["Mg", "2a", 0, 0, 0], ["Rh", "2a", 0, 0, 0.4061], ["Si", "2a", 0, 0, 0.627], ["Si", "2b", 0, 0.5, 0.2824], ["Si", "2b", 0, 0.5, 0.7638]], "relaxed_in": "r²SCAN", "starting_structure": "a calculated one from the Alexandria database"}, "values": {"plasma_frequency_eV": 4.21, "rms_fermi_velocity_1e5_m_per_s": 6.75, "resistivity_times_mean_free_path_1e-16_ohm_m2": 19.6, "lowest_plasma_frequency_eV": 3.82, "highest_plasma_frequency_eV": 4.83, "resistivity_times_mean_free_path_along_best_axis_1e-16_ohm_m2": 14.8, "resistivity_times_mean_free_path_along_worst_axis_1e-16_ohm_m2": 24.9}, "ground_state": {"method": "r²SCAN", "program": "dft", "energy_above_hull_meV_per_atom": 120, "magnetic_order": "none"}, "notes_on_the_results": {"notes": ["The plasma frequency is 4.83 eV along a, 3.91 along c and 3.82 along b, with a root mean square of 4.21. On their own k-mesh, these sums have 0.23 states per eV and atom at the Fermi level.", "The resistivity times λ is 14.8 × 10⁻¹⁶ Ω m² along a, 22.2 along c and 24.9 along b, with a harmonic mean of 19.6."]}, "run_times": {"this_property": ["r²SCAN single point with band energies, 4 runs (5 atoms, 540 k-points): from 17 s (bands at 166 k-points) to 32 s (bands at 320 k-points) on 4 vCPUs (Intel Xeon), summing to 1.7 min.", "r²SCAN single point with band energies (5 atoms, 540 k-points, bands at 1,129 k-points): 14 s on 16 vCPUs (Intel Xeon).", "BoltzTraP2, band interpolation and Boltzmann transport, 3 runs (5 atoms, 3 bands): from 10 s (166 irreducible k-points) to 14 s (1,129 irreducible k-points) on 4 vCPUs (AMD EPYC), summing to 34 s.", "Together these used 13 vCPU-minutes."]}}